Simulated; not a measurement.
{"formula": "Tl2HfSe3", "space_group": "P2_1/m", "property": "self-trapping of a carrier as a small polaron", "of": {"carrier": "electron"}, "method": {"name": "r²SCAN+rVV10 supercell at one k-point, searched from several distortions in PBEsol, with the carrier's self-interaction avoided by taking its energy from an orbital of the distorted, neutral cell and its forces from a run with a twentieth of it", "program": "VASP 6.6.1, with our DFT code for the permittivities", "known_error": "In 34 cases in oxides and halides, of which only three were free holes, it agreed with measurement on whether a carrier traps itself."}, "notes": ["A starting distortion around a single atom was calculated for Hf and Tl, and for no other element.", "Only a few of the crystal's bonds and sites were distorted, so a trap elsewhere isn't ruled out.", "The values leave out spin–orbit coupling.", "The remaining notes are on the crystal's structure and ground state.", "Without spin–orbit coupling, a narrow gap in r²SCAN+rVV10 of a compound of Sb, Te, Hg or Tl can be too wide as well as too narrow.", "With spin–orbit coupling a gap in r²SCAN+rVV10 is usually too narrow, so it needn't be nearer the real one than the gap without."], "values": {"trapping_energy_eV": 0.0}, "structure": {"cell": {"a": 8.146, "b": 3.882, "c": 10.623, "beta": 97.39}, "sites": [["Tl", "2e", 0.0639, 0.25, 0.1587], ["Tl", "2e", 0.7504, 0.25, 0.5038], ["Hf", "2e", 0.4101, 0.25, 0.8345], ["Se", "2e", 0.1307, 0.25, 0.69], ["Se", "2e", 0.4526, 0.25, 0.2891], ["Se", "2e", 0.6913, 0.25, 0.0139]], "relaxed_in": "r²SCAN+rVV10", "starting_structure": "a measured one from the Crystallography Open Database"}, "ground_state": {"method": "r²SCAN+rVV10", "program": "our DFT code", "energy_above_hull_meV_per_atom": 0, "magnetic_order": "none"}, "notes_on_the_results": {"notes": ["The supercell has 48 atoms, and its images lie 11.3 Å apart. In that cell, at one mean-value k-point, away from Γ, VASP relaxed six starting distortions with PBEsol, in which none bound the electron, and then the likeliest of them with r²SCAN+rVV10. In r²SCAN+rVV10, at that k-point, the undistorted cell's lowest empty orbital is 79% on Hf, 15% on Se and 6% on Tl, counting only what lies within spheres about the atoms, which would miss much of it if it is s-like.", "No self-trapped electron was found. From the likeliest starting structure it spread too far to count as localised in both functionals, even when the forces that it exerts on the atoms were artificially increased. So the trapping energy is given as 0. A large polaron, wider than the cell, isn't ruled out."]}, "run_times": {"this_property": ["Our DFT code, r²SCAN single point, 2 runs (12 atoms): 16 s (30 k-points) and 35 s (120 k-points) on 4 vCPUs (AMD EPYC).", "Our DFT code, r²SCAN single point with band energies (12 atoms, 72 k-points, bands at 137 k-points): 18 s on 16 vCPUs (AMD EPYC).", "Our DFT code, r²SCAN single point with band energies (12 atoms, 72 k-points, bands at 28 k-points): 30 s on 4 vCPUs (AMD EPYC).", "Our DFT code, r²SCAN DFPT Γ-point phonons, permittivity and Born charges with their ground state (12 atoms, 72 k-points, 270-point k-mesh for the density and further k-points of its own for the field's response): 11 s on one H100 GPU.", "pydefect, finite-size charge corrections: 2 s on 4 vCPUs (AMD EPYC)."]}}